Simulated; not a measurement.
{"material": "amorphous Nb₀.₈Hf₀.₂O₂.₄ on 4H-SiC", "family": "amorphous insulators on GaN and silicon carbide", "design": {"channel": "4H-SiC", "host": "Nb", "guest": "Hf", "share": 0.2, "nitrogen": 0}, "what": "one cell of amorphous Nb₀.₈Hf₀.₂O₂.₄", "formula": "Hf6Nb24O72", "method": "Quenched from the melt with the learned potential PET-MAD, which also gave the vibrations, and relaxed with its cell in r²SCAN (our DFT code). The gap with vibrations is from one snapshot, so its difference from the gap at rest is noisy. A gap is at Γ. It passes over one filled level for every 20 anions, and up to as many empty ones that are spread over fewer than ten atoms. Our DFT code is version 0.2.0, and VASP is version 6.6.1, in our patched build r10. PET-MAD gives forces in two ways, as the gradient of its energy and by a quicker direct prediction, which needn't agree with it. This cell was quenched with the gradient, and the glasses in the method's own check against measurements with the direct forces. The optical permittivity is from r²SCAN in VASP.", "check_against_measurements": {"summary": "Barriers for holes were compared with 18 photoemission values from three groups, mostly of simple oxides on GaN. A change of insulator within one group's values was 0.63 eV off, against 1.03 eV for predicting no change, but among the metal oxides alone it was hardly better than predicting no change. Barriers for electrons failed the same check (1.6 eV off, no better than no change), and oxynitrides, the interface's own dipole and the other properties are unchecked.", "properties": {"barrier for holes": {"bar": "missed, with an error in a change of 0.63 eV, where 0.5 was allowed and predicting no change gives 1.03", "least_change_taken_as_resolved": "0.65 eV"}}, "failed": {"barrier for electrons": "an error in a change of 1.63 eV, against a bar of 0.50 and 1.60 for predicting no change"}}, "known_limit": "Against 12 measured cases on GaN and SiC, ten of this method's conduction edges were within about 0.8 eV, as often high as low. MgO's was about 3 eV too low, and that of an oxide of Al and Ti 1.5 eV too high. So a change in the barrier for electrons between insulators was no better than predicting none.", "caveats": ["By our own rule, a cell is partly crystallised if its cations' strongest Bragg peak is over half a perfect crystal's. Glassy ones have 0.15 to 0.4 of it, and some lie between.", "The hybrid's gaps of these glasses can miss those of real films by about 2 eV either way. Silica's is 9.9 eV against a measured 8.9 (Afanas'ev and Stesmans, 2000), and MgO's barriers on GaN are 2.3 eV for holes and 0.1 for electrons, against a measured 1.2 and 2.8 (Supardan and colleagues, 2019)."], "quench_ps": 14.1, "partly_crystallised": false, "density_g_cm3": 4.456, "optical_permittivity_zz": 3.924, "gap_ev": {"r2scan": 3.502, "hse06": 4.524, "dielectric_dependent_pbe0": 5.331, "dielectric_dependent_pbe0_with_vibrations": 5.08}, "cations": {"Hf": {"anions_around": 6.0, "median_bond_angstrom": 2.082}, "Nb": {"anions_around": 5.125, "median_bond_angstrom": 1.904}}, "largest_force_left_ev_angstrom": 0.048, "structure_from_learned_potential": {"lattice_angstrom": [[11.893, 0.0, 0.0], [0.0, 11.893, 0.0], [0.0, 0.0, 11.893]], "sites_fractional": [["O", 0.29, 0.6509, 0.4664], ["O", 0.3967, 0.5476, 0.1285], ["O", 0.3963, 0.9307, 0.843], ["O", 0.9115, 0.562, 0.2998], ["Nb", 0.4233, 0.1719, 0.5109], ["Nb", 0.0021, 0.5634, 0.8792], ["O", 0.3345, 0.6511, 0.7845], ["Nb", 0.1005, 0.9417, 0.7279], ["O", 0.5252, 0.7647, 0.776], ["O", 0.3055, 0.098, 0.4308], ["Nb", 0.5375, 0.8959, 0.1395], ["O", 0.2394, 0.3255, 0.7885], ["O", 0.5983, 0.4987, 0.1325], ["O", 0.138, 0.5743, 0.2158], ["O", 0.1935, 0.84, 0.7998], ["Nb", 0.2336, 0.1901, 0.8578], ["Nb", 0.874, 0.7942, 0.0225], ["Nb", 0.0482, 0.8435, 0.2514], ["O", 0.4171, 0.4726, 0.6171], ["Nb", 0.7991, 0.237, 0.1314], ["O", 0.7834, 0.6753, 0.0614], ["O", 0.0942, 0.7621, 0.3765], ["O", 0.6564, 0.3872, 0.9497], ["Hf", 0.4862, 0.462, 0.9841], ["O", 0.3974, 0.9391, 0.2046], ["O", 0.0892, 0.5228, 0.9997], ["O", 0.8688, 0.4876, 0.9207], ["O", 0.5028, 0.7425, 0.2054], ["O", 0.453, 0.3093, 0.0446], ["O", 0.5385, 0.08, 0.4531], ["O", 0.8521, 0.795, 0.3099], ["O", 0.9539, 0.9523, 0.7864], ["O", 0.5985, 0.6006, 0.9429], ["Hf", 0.7773, 0.5561, 0.6616], ["O", 0.3289, 0.8282, 0.6106], ["O", 0.9579, 0.2091, 0.1089], ["O", 0.319, 0.487, 0.9404], ["O", 0.7807, 0.8463, 0.8897], ["O", 0.1712, 0.1295, 0.2359], ["O", 0.5519, 0.2809, 0.5715], ["O", 0.5949, 0.8244, 0.473], ["Nb", 0.5181, 0.5924, 0.2364], ["Nb", 0.5581, 0.4001, 0.6641], ["Hf", 0.2328, 0.5072, 0.0887], ["O", 0.5768, 0.8267, 0.0038], ["O", 0.8375, 0.9166, 0.1065], ["O", 0.8046, 0.1221, 0.2451], ["Nb", 0.8086, 0.9716, 0.284], ["O", 0.3957, 0.1513, 0.2373], ["Nb", 0.0611, 0.4862, 0.3193], ["Nb", 0.3345, 0.473, 0.4664], ["O", 0.1165, 0.9144, 0.58], ["O", 0.763, 0.9881, 0.4283], ["O", 0.3908, 0.1438, 0.6588], ["O", 0.81, 0.1527, 0.7802], ["O", 0.9708, 0.9733, 0.2939], ["O", 0.7254, 0.3916, 0.7335], ["O", 0.0081, 0.7708, 0.1155], ["Nb", 0.7871, 0.9897, 0.787], ["Hf", 0.7441, 0.5055, 0.0353], ["O", 0.4472, 0.5281, 0.3622], ["O", 0.7524, 0.9457, 0.6472], ["O", 0.1525, 0.1948, 0.9936], ["Hf", 0.3089, 0.4848, 0.7633], ["O", 0.1339, 0.5372, 0.7819], ["O", 0.7365, 0.6645, 0.7712], ["O", 0.8111, 0.3925, 0.1404], ["O", 0.2194, 0.3535, 0.1353], ["Nb", 0.11, 0.2376, 0.1476], ["O", 0.1617, 0.0853, 0.761], ["O", 0.3747, 0.1482, 0.8928], ["O", 0.0361, 0.3479, 0.2582], ["O", 0.9405, 0.5305, 0.7079], ["O", 0.2842, 0.8901, 0.3937], ["O", 0.6672, 0.6138, 0.3116], ["O", 0.2192, 0.4766, 0.6014], ["Nb", 0.3554, 0.8026, 0.7585], ["O", 0.0221, 0.4946, 0.4813], ["O", 0.9715, 0.712, 0.9014], ["Nb", 0.8069, 0.6567, 0.3648], ["O", 0.6353, 0.2406, 0.1885], ["Nb", 0.29, 0.0193, 0.2899], ["O", 0.6542, 0.9229, 0.2338], ["O", 0.8203, 0.6393, 0.5201], ["O", 0.1758, 0.9189, 0.2123], ["O", 0.1057, 0.6983, 0.5972], ["O", 0.5297, 0.972, 0.6514], ["Nb", 0.2197, 0.7845, 0.4888], ["Nb", 0.6351, 0.7388, 0.8757], ["Nb", 0.7135, 0.2695, 0.8421], ["Nb", 0.5016, 0.1891, 0.1322], ["O", 0.5793, 0.2229, 0.7931], ["Hf", 0.4876, 0.0593, 0.7875], ["O", 0.6334, 0.5112, 0.5857], ["O", 0.7563, 0.1964, 0.9887], ["O", 0.4776, 0.4329, 0.8099], ["O", 0.5338, 0.0487, 0.0679], ["O", 0.21, 0.4482, 0.3783], ["Nb", 0.0786, 0.552, 0.6174], ["O", 0.6419, 0.0116, 0.8435], ["Nb", 0.6249, 0.9555, 0.5259], ["O", 0.3722, 0.3191, 0.4585]]}, "structure_after_r2scan": {"lattice_angstrom": [[11.932, 0.091, 0.217], [0.091, 11.655, -0.15], [0.217, -0.15, 11.939]], "sites_fractional": [["O", 0.2804, 0.6442, 0.4697], ["O", 0.3919, 0.5544, 0.1311], ["O", 0.3973, 0.9334, 0.8322], ["O", 0.9023, 0.5781, 0.3169], ["Nb", 0.429, 0.1598, 0.5021], ["Nb", 0.005, 0.5675, 0.8844], ["O", 0.3437, 0.6464, 0.7677], ["Nb", 0.1065, 0.9348, 0.7229], ["O", 0.5317, 0.7614, 0.7776], ["O", 0.3034, 0.0881, 0.4309], ["Nb", 0.537, 0.8977, 0.1452], ["O", 0.2298, 0.3244, 0.7986], ["O", 0.5929, 0.4951, 0.1295], ["O", 0.1316, 0.5869, 0.2238], ["O", 0.2015, 0.8348, 0.7924], ["Nb", 0.2341, 0.1864, 0.8645], ["Nb", 0.8704, 0.7986, 0.0265], ["Nb", 0.038, 0.8425, 0.259], ["O", 0.4151, 0.4492, 0.6154], ["Nb", 0.7969, 0.2443, 0.1273], ["O", 0.7736, 0.6816, 0.0597], ["O", 0.0883, 0.7685, 0.3854], ["O", 0.6552, 0.3876, 0.9399], ["Hf", 0.4814, 0.4634, 0.9822], ["O", 0.388, 0.9398, 0.1883], ["O", 0.0883, 0.5324, 0.0048], ["O", 0.874, 0.4856, 0.9225], ["O", 0.5059, 0.7459, 0.2141], ["O", 0.4503, 0.31, 0.0444], ["O", 0.5369, 0.0506, 0.4488], ["O", 0.8468, 0.8053, 0.316], ["O", 0.9568, 0.9398, 0.7753], ["O", 0.5935, 0.6019, 0.9455], ["Hf", 0.783, 0.546, 0.6654], ["O", 0.3385, 0.8278, 0.5999], ["O", 0.9575, 0.2148, 0.1109], ["O", 0.3161, 0.4954, 0.9421], ["O", 0.7795, 0.8497, 0.8923], ["O", 0.1675, 0.1336, 0.2428], ["O", 0.5544, 0.2703, 0.5522], ["O", 0.6549, 0.7964, 0.4629], ["Nb", 0.5148, 0.5899, 0.2382], ["Nb", 0.5527, 0.3837, 0.6615], ["Hf", 0.2294, 0.5163, 0.0935], ["O", 0.5751, 0.8305, 0.0067], ["O", 0.8324, 0.9278, 0.1086], ["O", 0.7992, 0.1336, 0.2456], ["Nb", 0.8029, 0.9824, 0.2846], ["O", 0.3959, 0.152, 0.2434], ["Nb", 0.0474, 0.5012, 0.3248], ["Nb", 0.3247, 0.4613, 0.4615], ["O", 0.1318, 0.9267, 0.5727], ["O", 0.7623, 0.0099, 0.4341], ["O", 0.3967, 0.1353, 0.6497], ["O", 0.8201, 0.1439, 0.7773], ["O", 0.9647, 0.983, 0.2925], ["O", 0.7498, 0.3779, 0.7289], ["O", 0.9963, 0.7704, 0.1222], ["Nb", 0.792, 0.9821, 0.7825], ["Hf", 0.7394, 0.509, 0.0284], ["O", 0.4415, 0.521, 0.3599], ["O", 0.7584, 0.934, 0.6425], ["O", 0.1577, 0.188, 0.0039], ["Hf", 0.3081, 0.4795, 0.7642], ["O", 0.1375, 0.5463, 0.7853], ["O", 0.7436, 0.6558, 0.7807], ["O", 0.8071, 0.4025, 0.1362], ["O", 0.2132, 0.3594, 0.135], ["Nb", 0.1058, 0.2423, 0.1549], ["O", 0.1614, 0.0786, 0.7711], ["O", 0.3799, 0.1531, 0.8847], ["O", 0.0264, 0.3577, 0.2638], ["O", 0.9472, 0.535, 0.7126], ["O", 0.2891, 0.8786, 0.3804], ["O", 0.6623, 0.6077, 0.3123], ["O", 0.2178, 0.4703, 0.6032], ["Nb", 0.3631, 0.8011, 0.7456], ["O", 0.0235, 0.5092, 0.4875], ["O", 0.9725, 0.721, 0.9053], ["Nb", 0.7829, 0.6746, 0.381], ["O", 0.6339, 0.252, 0.1882], ["Nb", 0.2845, 0.0193, 0.2882], ["O", 0.649, 0.9325, 0.2423], ["O", 0.8137, 0.635, 0.5278], ["O", 0.1675, 0.9148, 0.2195], ["O", 0.106, 0.7134, 0.6103], ["O", 0.5403, 0.954, 0.6452], ["Nb", 0.2191, 0.7876, 0.4854], ["Nb", 0.6364, 0.7395, 0.8778], ["Nb", 0.7187, 0.2657, 0.8343], ["Nb", 0.5018, 0.1956, 0.1373], ["O", 0.5851, 0.2281, 0.7718], ["Hf", 0.4917, 0.0589, 0.7777], ["O", 0.6335, 0.5027, 0.6036], ["O", 0.7614, 0.1996, 0.9846], ["O", 0.4733, 0.4263, 0.8101], ["O", 0.5395, 0.0537, 0.0731], ["O", 0.2042, 0.4468, 0.3757], ["Nb", 0.0833, 0.562, 0.6226], ["O", 0.6431, 0.0151, 0.8346], ["Nb", 0.641, 0.9392, 0.522], ["O", 0.3699, 0.307, 0.4492]]}, "run_times": ["r²SCAN and HSE06 on the channel's crystal in our DFT code (8 atoms): 8 s on 16 vCPUs (Intel Xeon).", "melt and quench of the insulator on the channel with PET-MAD, 10 runs (265 atoms): 871 to 1,780 s each on 16 vCPUs (AMD EPYC, Intel Xeon).", "r²SCAN relaxation of the stack in our DFT code, 10 runs (361 atoms): 284 to 570 s each on 16 vCPUs (Intel Xeon).", "melt, quench and vibrations of the glass with PET-MAD, on its energy's gradient, 6 runs (102 atoms): 3,603 to 4,443 s each on 4 vCPUs (AMD EPYC).", "r²SCAN relaxation of the glass in our DFT code, 6 runs (102 atoms): 138 to 469 s each on 16 vCPUs (AMD EPYC, Intel Xeon).", "levels of the glass in our DFT code, once with HSE06 and twice with dielectric-dependent PBE0, 6 runs (102 atoms): 282 to 791 s each on 16 vCPUs (AMD EPYC, Intel Xeon)."]}